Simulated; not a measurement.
{"formula": "CaMgAg2Ga2", "space_group": "P-3m1", "property": "optical response and colour of a metal", "method": {"name": "r²SCAN", "program": "dft", "known_error": "In our tests on 21 metals, its reflectance near 633 nm missed the measured one by 4 percentage points in the median, but by 19 to 28 in copper, TiN and AuAl₂, and in an earlier test by 38 in VN."}, "notes": ["The spectrum is that of independent particles, without local fields or spin–orbit coupling. The free electrons' damping isn't calculated, but taken as 0.1 eV. The transitions between bands are smeared by 0.1 eV, and their lifetimes, which would smooth peaks and dips, are left out.", "A reflectance is a flat surface's at normal incidence, and the colour is that of its mirror reflection in daylight. They and ε are means over polarisations. The film is free-standing and has that mean ε, and the sunlight is AM1.5G. The sphere is far smaller than the wavelength, and a value for a range is a mean over photon energy. The dip is the lowest clear local minimum from 390 to 750 nm, and its place is only rough.", "r²SCAN puts the filled d bands of Ag too high, so any transitions from them begin too low, in a true metal by some tenths of an eV.", "The lowest plasmon is taken as the first energy at which ε₁ rises through zero with an ε₂ under 2, or under 5 if that zero is sharp. The strongest peak of energy loss can lie far higher. Over 8 eV ε₁ often grazes zero, so the plasmon can be many eV wide, and another zero could have counted. Its energy hasn't been tested against measurement."], "structure": {"cell": {"a": 4.472, "c": 7.107}, "sites": [["Ca", "1a", 0, 0, 0], ["Mg", "1b", 0, 0, 0.5], ["Ag", "2d", "1/3", "2/3", 0.3123], ["Ga", "2d", "1/3", "2/3", 0.7217]], "relaxed_in": "r²SCAN", "starting_structure": "a calculated one from the Alexandria database"}, "values": {"unscreened_plasma_energy_of_free_electrons_eV": 5.82, "least_unscreened_plasma_energy_over_polarisations_eV": 3.77, "polarisation_of_plasmon_and_onset": "across c", "lowest_plasmon_eV": 11.37, "interband_onset_eV": null, "reflectance_percent": {"450 nm": 57, "550 nm": 50, "633 nm": 65, "650 nm": 68}, "permittivity_at_633_nm": {"ε1": -8.5, "ε2": 12}, "dip_in_reflectance": {"wavelength_nm": 520, "reflectance_percent": 48}, "interband_ε2": {"0.5 eV": 46, "0.75 eV": 37, "1 eV": 28, "1.25 eV": 19, "1.5 eV": 22, "2 eV": 11, "3 eV": 12, "5 eV": 4.7}, "plasmonic_quality_−ε1/ε2_at_633_nm": 0.7, "colour_CIELAB": {"L*": 78, "a*": 11, "b*": -3, "C*": 11}, "sunlight_absorbed_by_an_opaque_piece_percent": 33, "daylight_through_a_10_nm_film_percent": 34, "width_of_hyperbolic_range_eV": 0.0, "absorption_of_a_small_sphere_in_water_um2_per_um3": {"400 to 700 nm": 20, "700 to 1350 nm": 3.4}, "mean_interband_ε2_from_800_to_2500_nm": 29}, "ground_state": {"method": "r²SCAN", "program": "dft", "energy_above_hull_meV_per_atom": 68, "magnetic_order": "none"}, "notes_on_the_results": {"notes": ["The free electrons' plasma energy is 5.82 eV (6.6 across c and 3.8 along c). The plasmon is given for light polarised across c, where the crystal conducts best. With the transitions between bands, the lowest plasmon lies at 11.37 eV, where that polarisation's ε₁ rises through zero and ε₂, with the free electrons' part, is 0.79.", "Up to 8 eV, the mean ε₂ of the transitions between bands has local peaks of 46 at 0.6 eV and 15 at 2.6 eV. For light polarised across c, the ε₂ of the transitions between bands is already over 1 at 0.3 eV, the lowest energy that is looked at, so no onset is given. A clear window, in which it stays under 1 just above the plasmon, is looked for only where the plasmon lies under 5 eV.", "Between 0.5 and 5 eV, a small sphere of it in water absorbs with its most prominent peak at 2.20 eV, where its cross-section for each volume is 22 μm² per μm³ and ε is −3.2 + 9.4i for the polarisation that absorbs most. By 5 eV that cross-section has risen further, to 118. The sphere's plasmon needs ε₁ near −3.5 and a small ε₂.", "From 0.78 eV to 1.59 eV, ε₁ is negative for one polarisation and positive for another. But to count as hyperbolic it has to be larger in size than ε₂ in both, and no such range is 0.05 eV wide. Within that stretch it comes nearest at 1.28 eV, where ε is −33 + 19i across c and 20 + 22i along c."]}, "run_times": {"this_property": ["r²SCAN single point with independent-particle optics (6 atoms, 576 k-points, 85 bands, k·p interpolation between the k-points): 39 s on 4 vCPUs (AMD EPYC)."]}}